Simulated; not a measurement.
{"material": "amorphous Ge₀.₅Ta₀.₅O₁.₃₇N₀.₅₉ on 4H-SiC", "family": "amorphous insulators on GaN and silicon carbide", "design": {"channel": "4H-SiC", "host": "Ta", "guest": "Ge", "share": 0.5, "nitrogen": 0.3}, "what": "one periodic stack of amorphous Ge₀.₅Ta₀.₅O₁.₃₇N₀.₅₉ and 4H-SiC(0001), with two interfaces", "formula": "Ta17C120Ge17H24N23O54Si120", "method": "Quenched from the melt with the learned potential PET-MAD, and partly relaxed in r²SCAN with the channel's inner planes held. The barriers use this stack's line-up, HSE06 edges for the channel, and dielectric-dependent PBE0 edges for the vibrating glass. The channel is two mirrored halves, whose backs are capped with hydrogen and face each other across a gap.", "check_against_measurements": {"summary": "Barriers for holes were compared with 18 photoemission values from three groups, mostly of simple oxides on GaN. A change of insulator within one group's values was 0.63 eV off, against 1.03 eV for predicting no change, but among the metal oxides alone it was hardly better than predicting no change. Barriers for electrons failed the same check (1.6 eV off, no better than no change), and oxynitrides, the interface's own dipole and the other properties are unchecked.", "properties": {"barrier for holes": {"bar": "missed, with an error in a change of 0.63 eV, where 0.5 was allowed and predicting no change gives 1.03", "least_change_taken_as_resolved": "0.65 eV"}}, "failed": {"barrier for electrons": "an error in a change of 1.63 eV, against a bar of 0.50 and 1.60 for predicting no change"}}, "known_limit": "Against 12 measured cases on GaN and SiC, ten of this method's conduction edges were within about 0.8 eV, as often high as low. MgO's was about 3 eV too low, and that of an oxide of Al and Ti 1.5 eV too high. So a change in the barrier for electrons between insulators was no better than predicting none.", "caveats": ["By our own rule, a cell is partly crystallised if its cations' strongest Bragg peak is over half a perfect crystal's. Glassy ones have 0.15 to 0.4 of it, and some lie between.", "The hybrid's gaps of these glasses can miss those of real films by about 2 eV either way. Silica's is 9.9 eV against a measured 8.9 (Afanas'ev and Stesmans, 2000), and MgO's barriers on GaN are 2.3 eV for holes and 0.1 for electrons, against a measured 1.2 and 2.8 (Supardan and colleagues, 2019)."], "quench_ps": 13.8, "partly_crystallised": false, "strongest_bragg_peak_of_the_cations": 0.26, "barriers_ev": {"electrons": 0.037, "holes": 1.38}, "r2scan_gap_at_one_k_point_ev": 2.006, "largest_force_left_ev_angstrom": 0.048, "structure_from_learned_potential": {"lattice_angstrom": [[9.228, 5.328, 0.0], [-9.228, 5.328, 0.0], [0.0, 0.0, 45.312]], "sites_fractional": [["Si", 0.9961, 0.502, 0.605], ["Si", 0.163, 0.8342, 0.6053], ["Si", 0.9997, 0.0064, 0.605], ["Si", 0.1656, 0.3346, 0.6027], ["Si", 0.3274, 0.6628, 0.6051], ["Si", 0.3278, 0.1659, 0.6055], ["Si", 0.4979, 0.5033, 0.6032], ["Si", 0.665, 0.8354, 0.6041], ["Si", 0.4965, 0.0034, 0.6064], ["Si", 0.6635, 0.3324, 0.6048], ["Si", 0.8308, 0.6692, 0.605], ["Si", 0.8281, 0.1667, 0.6056], ["C", 0.1642, 0.6683, 0.5913], ["C", 0.3292, 0.9997, 0.5915], ["C", 0.1655, 0.1684, 0.5898], ["C", 0.3319, 0.5016, 0.5896], ["C", 0.4957, 0.8337, 0.5924], ["C", 0.4964, 0.334, 0.5917], ["C", 0.6657, 0.6684, 0.5904], ["C", 0.8313, 0.0015, 0.591], ["C", 0.6625, 0.1665, 0.5903], ["C", 0.8299, 0.5015, 0.5911], ["C", 0.998, 0.8359, 0.5916], ["C", 0.9971, 0.3349, 0.5916], ["Si", 0.1664, 0.6672, 0.5494], ["Si", 0.3326, 0.9998, 0.5497], ["Si", 0.1666, 0.1667, 0.5489], ["Si", 0.3332, 0.5004, 0.5486], ["Si", 0.4991, 0.8338, 0.5499], ["Si", 0.4991, 0.333, 0.5496], ["Si", 0.6669, 0.6669, 0.549], ["Si", 0.833, 0.0005, 0.5494], ["Si", 0.6658, 0.1663, 0.5494], ["Si", 0.8327, 0.5001, 0.5494], ["Si", 0.9998, 0.8339, 0.5495], ["Si", 0.9989, 0.3335, 0.5495], ["C", 0.1667, 0.5, 0.5355], ["C", 0.3333, 0.8333, 0.5355], ["C", 0.1667, 1.0, 0.5355], ["C", 0.3333, 0.3333, 0.5355], ["C", 0.5, 0.6667, 0.5355], ["C", 0.5, 0.1667, 0.5355], ["C", 0.6667, 0.5, 0.5355], ["C", 0.8333, 0.8333, 0.5355], ["C", 0.6667, 1.0, 0.5355], ["C", 0.8333, 0.3333, 0.5355], ["C", 0.0, 0.6667, 0.5355], ["C", 0.0, 0.1667, 0.5355], ["Si", 0.1667, 0.5, 0.4937], ["Si", 0.3333, 0.8333, 0.4937], ["Si", 0.1667, 1.0, 0.4937], ["Si", 0.3333, 0.3333, 0.4937], ["Si", 0.5, 0.6667, 0.4937], ["Si", 0.5, 0.1667, 0.4937], ["Si", 0.6667, 0.5, 0.4937], ["Si", 0.8333, 0.8333, 0.4937], ["Si", 0.6667, 1.0, 0.4937], ["Si", 0.8333, 0.3333, 0.4937], ["Si", 0.0, 0.6667, 0.4937], ["Si", 0.0, 0.1667, 0.4937], ["C", 0.1667, 0.6667, 0.4797], ["C", 0.3333, 0.0, 0.4797], ["C", 0.1667, 0.1667, 0.4797], ["C", 0.3333, 0.5, 0.4797], ["C", 0.5, 0.8333, 0.4797], ["C", 0.5, 0.3333, 0.4797], ["C", 0.6667, 0.6667, 0.4797], ["C", 0.8333, 0.0, 0.4797], ["C", 0.6667, 0.1667, 0.4797], ["C", 0.8333, 0.5, 0.4797], ["C", 0.0, 0.8333, 0.4797], ["C", 0.0, 0.3333, 0.4797], ["Si", 0.1667, 0.6667, 0.4381], ["Si", 0.3333, 0.0, 0.4381], ["Si", 0.1667, 0.1667, 0.4381], ["Si", 0.3333, 0.5, 0.4381], ["Si", 0.5, 0.8333, 0.4381], ["Si", 0.5, 0.3333, 0.4381], ["Si", 0.6667, 0.6667, 0.4381], ["Si", 0.8333, 0.0, 0.4381], ["Si", 0.6667, 0.1667, 0.4381], ["Si", 0.8333, 0.5, 0.4381], ["Si", 0.0, 0.8333, 0.4381], ["Si", 0.0, 0.3333, 0.4381], ["C", 1.0, 0.5, 0.4243], ["C", 0.1667, 0.8333, 0.4243], ["C", 0.0, 0.0, 0.4243], ["C", 0.1667, 0.3333, 0.4243], ["C", 0.3333, 0.6667, 0.4243], ["C", 0.3333, 0.1667, 0.4243], ["C", 0.5, 0.5, 0.4243], ["C", 0.6667, 0.8333, 0.4243], ["C", 0.5, 1.0, 0.4243], ["C", 0.6667, 0.3333, 0.4243], ["C", 0.8333, 0.6667, 0.4243], ["C", 0.8333, 0.1667, 0.4243], ["Si", 1.0, 0.5, 0.3825], ["Si", 0.1667, 0.8333, 0.3825], ["Si", 0.0, 0.0, 0.3825], ["Si", 0.1667, 0.3333, 0.3825], ["Si", 0.3333, 0.6667, 0.3825], ["Si", 0.3333, 0.1667, 0.3825], ["Si", 0.5, 0.5, 0.3825], ["Si", 0.6667, 0.8333, 0.3825], ["Si", 0.5, 1.0, 0.3825], ["Si", 0.6667, 0.3333, 0.3825], ["Si", 0.8333, 0.6667, 0.3825], ["Si", 0.8333, 0.1667, 0.3825], ["C", 0.1667, 0.6667, 0.3686], ["C", 0.3333, 0.0, 0.3686], ["C", 0.1667, 0.1667, 0.3686], ["C", 0.3333, 0.5, 0.3686], ["C", 0.5, 0.8333, 0.3686], ["C", 0.5, 0.3333, 0.3686], ["C", 0.6667, 0.6667, 0.3686], ["C", 0.8333, 0.0, 0.3686], ["C", 0.6667, 0.1667, 0.3686], ["C", 0.8333, 0.5, 0.3686], ["C", 0.0, 0.8333, 0.3686], ["C", 0.0, 0.3333, 0.3686], ["H", 0.1667, 0.6667, 0.345], ["H", 0.3333, 0.0, 0.345], ["H", 0.1667, 0.1667, 0.345], ["H", 0.3333, 0.5, 0.345], ["H", 0.5, 0.8333, 0.345], ["H", 0.5, 0.3333, 0.345], ["H", 0.6667, 0.6667, 0.345], ["H", 0.8333, 0.0, 0.345], ["H", 0.6667, 0.1667, 0.345], ["H", 0.8333, 0.5, 0.345], ["H", 0.0, 0.8333, 0.345], ["H", 0.0, 0.3333, 0.345], ["Si", 0.0028, 0.5006, 0.0006], ["Si", 0.1714, 0.8328, 0.0005], ["Si", 0.0047, 0.0, 0.0005], ["Si", 0.1673, 0.334, 0.0007], ["Si", 0.3397, 0.6659, 0.999], ["Si", 0.3388, 0.1693, 0.9995], ["Si", 0.5031, 0.5031, 0.0001], ["Si", 0.6703, 0.8387, 0.0014], ["Si", 0.5015, 0.0019, 0.0002], ["Si", 0.6676, 0.3326, 0.9998], ["Si", 0.8355, 0.668, 0.0014], ["Si", 0.8356, 0.1671, 0.0001], ["C", 0.1717, 0.6662, 0.0136], ["C", 0.336, 0.0022, 0.0139], ["C", 0.171, 0.1684, 0.0137], ["C", 0.335, 0.4995, 0.0139], ["C", 0.5014, 0.8354, 0.0143], ["C", 0.5031, 0.3357, 0.0136], ["C", 0.6688, 0.6695, 0.0142], ["C", 0.8388, 0.0025, 0.0142], ["C", 0.6683, 0.1669, 0.0139], ["C", 0.8341, 0.4993, 0.0136], ["C", 0.0039, 0.8338, 0.0147], ["C", 0.0013, 0.3337, 0.0145], ["Si", 0.1678, 0.6665, 0.0554], ["Si", 0.3337, 0.0005, 0.0556], ["Si", 0.1676, 0.167, 0.0555], ["Si", 0.3334, 0.5001, 0.0555], ["Si", 0.4998, 0.8337, 0.0556], ["Si", 0.5003, 0.3336, 0.0554], ["Si", 0.6668, 0.6672, 0.0557], ["Si", 0.8345, 0.0006, 0.0557], ["Si", 0.6669, 0.1666, 0.0556], ["Si", 0.8332, 0.4995, 0.0555], ["Si", 0.0008, 0.8336, 0.0559], ["Si", 0.0002, 0.3333, 0.0558], ["C", 0.1667, 0.5, 0.0693], ["C", 0.3333, 0.8333, 0.0693], ["C", 0.1667, 1.0, 0.0693], ["C", 0.3333, 0.3333, 0.0693], ["C", 0.5, 0.6667, 0.0693], ["C", 0.5, 0.1667, 0.0693], ["C", 0.6667, 0.5, 0.0693], ["C", 0.8333, 0.8333, 0.0693], ["C", 0.6667, 1.0, 0.0693], ["C", 0.8333, 0.3333, 0.0693], ["C", 0.0, 0.6667, 0.0693], ["C", 0.0, 0.1667, 0.0693], ["Si", 0.1667, 0.5, 0.1111], ["Si", 0.3333, 0.8333, 0.1111], ["Si", 0.1667, 1.0, 0.1111], ["Si", 0.3333, 0.3333, 0.1111], ["Si", 0.5, 0.6667, 0.1111], ["Si", 0.5, 0.1667, 0.1111], ["Si", 0.6667, 0.5, 0.1111], ["Si", 0.8333, 0.8333, 0.1111], ["Si", 0.6667, 1.0, 0.1111], ["Si", 0.8333, 0.3333, 0.1111], ["Si", 0.0, 0.6667, 0.1111], ["Si", 0.0, 0.1667, 0.1111], ["C", 0.1667, 0.6667, 0.1251], ["C", 0.3333, 0.0, 0.1251], ["C", 0.1667, 0.1667, 0.1251], ["C", 0.3333, 0.5, 0.1251], ["C", 0.5, 0.8333, 0.1251], ["C", 0.5, 0.3333, 0.1251], ["C", 0.6667, 0.6667, 0.1251], ["C", 0.8333, 0.0, 0.1251], ["C", 0.6667, 0.1667, 0.1251], ["C", 0.8333, 0.5, 0.1251], ["C", 0.0, 0.8333, 0.1251], ["C", 0.0, 0.3333, 0.1251], ["Si", 0.1667, 0.6667, 0.1667], ["Si", 0.3333, 0.0, 0.1667], ["Si", 0.1667, 0.1667, 0.1667], ["Si", 0.3333, 0.5, 0.1667], ["Si", 0.5, 0.8333, 0.1667], ["Si", 0.5, 0.3333, 0.1667], ["Si", 0.6667, 0.6667, 0.1667], ["Si", 0.8333, 0.0, 0.1667], ["Si", 0.6667, 0.1667, 0.1667], ["Si", 0.8333, 0.5, 0.1667], ["Si", 0.0, 0.8333, 0.1667], ["Si", 0.0, 0.3333, 0.1667], ["C", 1.0, 0.5, 0.1805], ["C", 0.1667, 0.8333, 0.1805], ["C", 0.0, 0.0, 0.1805], ["C", 0.1667, 0.3333, 0.1805], ["C", 0.3333, 0.6667, 0.1805], ["C", 0.3333, 0.1667, 0.1805], ["C", 0.5, 0.5, 0.1805], ["C", 0.6667, 0.8333, 0.1805], ["C", 0.5, 1.0, 0.1805], ["C", 0.6667, 0.3333, 0.1805], ["C", 0.8333, 0.6667, 0.1805], ["C", 0.8333, 0.1667, 0.1805], ["Si", 1.0, 0.5, 0.2223], ["Si", 0.1667, 0.8333, 0.2223], ["Si", 0.0, 0.0, 0.2223], ["Si", 0.1667, 0.3333, 0.2223], ["Si", 0.3333, 0.6667, 0.2223], ["Si", 0.3333, 0.1667, 0.2223], ["Si", 0.5, 0.5, 0.2223], ["Si", 0.6667, 0.8333, 0.2223], ["Si", 0.5, 1.0, 0.2223], ["Si", 0.6667, 0.3333, 0.2223], ["Si", 0.8333, 0.6667, 0.2223], ["Si", 0.8333, 0.1667, 0.2223], ["C", 0.1667, 0.6667, 0.2362], ["C", 0.3333, 0.0, 0.2362], ["C", 0.1667, 0.1667, 0.2362], ["C", 0.3333, 0.5, 0.2362], ["C", 0.5, 0.8333, 0.2362], ["C", 0.5, 0.3333, 0.2362], ["C", 0.6667, 0.6667, 0.2362], ["C", 0.8333, 0.0, 0.2362], ["C", 0.6667, 0.1667, 0.2362], ["C", 0.8333, 0.5, 0.2362], ["C", 0.0, 0.8333, 0.2362], ["C", 0.0, 0.3333, 0.2362], ["H", 0.1667, 0.6667, 0.2598], ["H", 0.3333, 0.0, 0.2598], ["H", 0.1667, 0.1667, 0.2598], ["H", 0.3333, 0.5, 0.2598], ["H", 0.5, 0.8333, 0.2598], ["H", 0.5, 0.3333, 0.2598], ["H", 0.6667, 0.6667, 0.2598], ["H", 0.8333, 0.0, 0.2598], ["H", 0.6667, 0.1667, 0.2598], ["H", 0.8333, 0.5, 0.2598], ["H", 0.0, 0.8333, 0.2598], ["H", 0.0, 0.3333, 0.2598], ["O", 0.5091, 0.8475, 0.9202], ["Ta", 0.4652, 0.8186, 0.7073], ["O", 0.7411, 0.3259, 0.6964], ["O", 0.4785, 0.1681, 0.6931], ["Ta", 0.9947, 0.0806, 0.8384], ["N", 0.1685, 0.8216, 0.9626], ["O", 0.6487, 0.3153, 0.9635], ["N", 0.4133, 0.2627, 0.7968], ["O", 0.2864, 0.3688, 0.6866], ["O", 0.1851, 0.0445, 0.6906], ["O", 0.2041, 0.229, 0.8432], ["Ta", 0.9596, 0.9966, 0.7711], ["O", 0.1684, 0.4855, 0.7809], ["N", 0.2546, 0.7909, 0.7997], ["O", 0.3102, 0.1517, 0.6413], ["Ta", 0.6944, 0.9972, 0.9347], ["N", 0.834, 0.6776, 0.6439], ["N", 0.4214, 0.7657, 0.7468], ["O", 0.4992, 0.525, 0.64], ["Ge", 0.1272, 0.8234, 0.8183], ["O", 0.6769, 0.5623, 0.8019], ["O", 0.8616, 0.3069, 0.7948], ["O", 0.4162, 0.3268, 0.7361], ["Ge", 0.9897, 0.3336, 0.9477], ["O", 0.6511, 0.0088, 0.6989], ["O", 0.7741, 0.8341, 0.6965], ["Ge", 0.8237, 0.0177, 0.7064], ["Ge", 0.4991, 0.4509, 0.8118], ["O", 0.6131, 0.5124, 0.6886], ["N", 0.1483, 0.3181, 0.962], ["Ta", 0.6847, 0.6957, 0.6671], ["O", 0.2122, 0.4706, 0.8654], ["Ge", 0.8602, 0.5539, 0.8492], ["Ta", 0.8073, 0.7966, 0.8918], ["O", 0.8346, 0.0189, 0.7454], ["Ge", 0.3263, 0.9533, 0.873], ["O", 0.8243, 0.9818, 0.9119], ["O", 0.6508, 0.6963, 0.9191], ["O", 0.9713, 0.8113, 0.9128], ["Ta", 0.6659, 0.1717, 0.664], ["N", 0.3558, 0.6687, 0.9611], ["Ta", 0.8295, 0.6165, 0.7731], ["O", 0.0006, 0.4876, 0.9645], ["Ta", 0.3308, 0.6831, 0.7832], ["O", 0.7847, 0.6234, 0.8726], ["O", 0.3525, 0.9931, 0.9116], ["Ta", 0.5681, 0.8773, 0.8398], ["N", 0.4017, 0.1222, 0.8525], ["O", 0.0013, 0.3593, 0.9096], ["O", 0.1568, 0.8405, 0.8578], ["Ge", 0.7957, 0.2444, 0.8302], ["O", 0.1844, 0.3419, 0.6388], ["O", 0.013, 0.0323, 0.6403], ["O", 0.0009, 0.5228, 0.8578], ["Ta", 0.3131, 0.3832, 0.8785], ["Ge", 0.341, 0.5064, 0.6606], ["Ge", 0.9868, 0.6596, 0.6605], ["O", 0.3952, 0.4868, 0.7852], ["N", 0.4849, 0.4309, 0.8525], ["Ge", 0.8858, 0.4798, 0.7155], ["N", 0.4858, 0.0174, 0.6442], ["N", 0.0231, 0.9943, 0.9621], ["O", 0.4975, 0.0102, 0.9635], ["Ta", 0.5216, 0.1855, 0.9344], ["N", 0.9905, 0.6485, 0.6988], ["O", 0.9548, 0.3782, 0.7339], ["Ge", 0.2901, 0.1378, 0.8235], ["N", 0.7234, 0.3585, 0.8451], ["Ta", 0.3224, 0.0011, 0.672], ["O", 0.1344, 0.1879, 0.7649], ["Ge", 0.9935, 0.4282, 0.7705], ["O", 0.6675, 0.8207, 0.8631], ["N", 0.8361, 0.169, 0.9621], ["N", 0.9103, 0.8074, 0.7612], ["O", 0.4737, 0.6631, 0.6853], ["Ge", 0.3188, 0.3074, 0.7679], ["O", 0.4876, 0.7313, 0.8118], ["O", 0.5309, 0.3043, 0.902], ["O", 0.6529, 0.1409, 0.9163], ["Ge", 0.4879, 0.6318, 0.9395], ["O", 0.1517, 0.8263, 0.643], ["Ge", 0.0058, 0.8194, 0.9497], ["O", 0.6701, 0.8567, 0.9659], ["O", 0.3829, 0.5017, 0.9112], ["O", 0.6594, 0.323, 0.6406], ["N", 0.8068, 0.1649, 0.6426], ["O", 0.3097, 0.6343, 0.641], ["Ta", 0.1785, 0.1712, 0.9435], ["O", 0.9377, 0.6755, 0.8184], ["O", 0.9144, 0.2043, 0.8492], ["N", 0.9514, 0.951, 0.866], ["Ta", 0.3124, 0.7994, 0.9356], ["O", 0.6673, 0.822, 0.6401], ["N", 0.7349, 0.4746, 0.7407], ["Ta", 0.1354, 0.1732, 0.6707], ["O", 0.6465, 0.0685, 0.826], ["O", 0.4252, 0.8655, 0.8643], ["Ge", 0.1012, 0.5174, 0.8875], ["O", 0.9921, 0.5918, 0.7703], ["O", 0.847, 0.6775, 0.9655], ["Ge", 0.5498, 0.3026, 0.8628], ["O", 0.2072, 0.2101, 0.9026], ["N", 0.346, 0.1776, 0.9606], ["O", 0.5073, 0.5123, 0.9644], ["N", 0.1924, 0.6764, 0.9079], ["O", 0.8573, 0.9866, 0.8058], ["N", 0.1182, 0.9909, 0.8101], ["Ta", 0.574, 0.3601, 0.7123], ["N", 0.9863, 0.1562, 0.6936], ["O", 0.9945, 0.5188, 0.6409], ["N", 0.3205, 0.8528, 0.6957]]}, "structure_after_r2scan": {"lattice_angstrom": [[9.228, 5.328, 0.0], [-9.228, 5.328, 0.0], [0.0, 0.0, 45.312]], "sites_fractional": [["Si", 0.9967, 0.5003, 0.6045], ["Si", 0.1634, 0.8325, 0.605], ["Si", 1.0, 0.005, 0.6046], ["Si", 0.1657, 0.3325, 0.6026], ["Si", 0.3272, 0.6605, 0.605], ["Si", 0.3277, 0.1638, 0.6053], ["Si", 0.4977, 0.5011, 0.6031], ["Si", 0.6649, 0.833, 0.604], ["Si", 0.4964, 0.0012, 0.606], ["Si", 0.6644, 0.3311, 0.6046], ["Si", 0.8313, 0.6674, 0.6047], ["Si", 0.8283, 0.1644, 0.6052], ["C", 0.1647, 0.667, 0.5911], ["C", 0.3292, 0.9981, 0.5913], ["C", 0.1657, 0.167, 0.5897], ["C", 0.3318, 0.4996, 0.5895], ["C", 0.496, 0.8318, 0.5925], ["C", 0.4968, 0.3324, 0.5919], ["C", 0.6655, 0.6664, 0.5904], ["C", 0.8311, 0.9993, 0.5909], ["C", 0.6628, 0.1652, 0.5901], ["C", 0.8302, 0.5, 0.5909], ["C", 0.9984, 0.8346, 0.5916], ["C", 0.9975, 0.3332, 0.5915], ["Si", 0.1666, 0.6671, 0.5494], ["Si", 0.3325, 0.9994, 0.5496], ["Si", 0.1667, 0.1665, 0.5488], ["Si", 0.3332, 0.5, 0.5486], ["Si", 0.4991, 0.8334, 0.5499], ["Si", 0.4991, 0.3327, 0.5496], ["Si", 0.6669, 0.6665, 0.5489], ["Si", 0.8329, 1.0, 0.5494], ["Si", 0.6658, 0.1661, 0.5492], ["Si", 0.8326, 0.4998, 0.5493], ["Si", 0.9999, 0.8336, 0.5495], ["Si", 0.999, 0.3331, 0.5495], ["C", 0.1667, 0.5, 0.5355], ["C", 0.3333, 0.8333, 0.5355], ["C", 0.1667, 1.0, 0.5355], ["C", 0.3333, 0.3333, 0.5355], ["C", 0.5, 0.6667, 0.5355], ["C", 0.5, 0.1667, 0.5355], ["C", 0.6667, 0.5, 0.5355], ["C", 0.8333, 0.8333, 0.5355], ["C", 0.6667, 1.0, 0.5355], ["C", 0.8333, 0.3333, 0.5355], ["C", 0.0, 0.6667, 0.5355], ["C", 0.0, 0.1667, 0.5355], ["Si", 0.1667, 0.5, 0.4937], ["Si", 0.3333, 0.8333, 0.4937], ["Si", 0.1667, 1.0, 0.4937], ["Si", 0.3333, 0.3333, 0.4937], ["Si", 0.5, 0.6667, 0.4937], ["Si", 0.5, 0.1667, 0.4937], ["Si", 0.6667, 0.5, 0.4937], ["Si", 0.8333, 0.8333, 0.4937], ["Si", 0.6667, 1.0, 0.4937], ["Si", 0.8333, 0.3333, 0.4937], ["Si", 0.0, 0.6667, 0.4937], ["Si", 0.0, 0.1667, 0.4937], ["C", 0.1667, 0.6667, 0.4797], ["C", 0.3333, 0.0, 0.4797], ["C", 0.1667, 0.1667, 0.4797], ["C", 0.3333, 0.5, 0.4797], ["C", 0.5, 0.8333, 0.4797], ["C", 0.5, 0.3333, 0.4797], ["C", 0.6667, 0.6667, 0.4797], ["C", 0.8333, 0.0, 0.4797], ["C", 0.6667, 0.1667, 0.4797], ["C", 0.8333, 0.5, 0.4797], ["C", 0.0, 0.8333, 0.4797], ["C", 0.0, 0.3333, 0.4797], ["Si", 0.1667, 0.6667, 0.4381], ["Si", 0.3333, 0.0, 0.4381], ["Si", 0.1667, 0.1667, 0.4381], ["Si", 0.3333, 0.5, 0.4381], ["Si", 0.5, 0.8333, 0.4381], ["Si", 0.5, 0.3333, 0.4381], ["Si", 0.6667, 0.6667, 0.4381], ["Si", 0.8333, 0.0, 0.4381], ["Si", 0.6667, 0.1667, 0.4381], ["Si", 0.8333, 0.5, 0.4381], ["Si", 0.0, 0.8333, 0.4381], ["Si", 0.0, 0.3333, 0.4381], ["C", 1.0, 0.5, 0.4243], ["C", 0.1667, 0.8333, 0.4243], ["C", 0.0, 0.0, 0.4243], ["C", 0.1667, 0.3333, 0.4243], ["C", 0.3333, 0.6667, 0.4243], ["C", 0.3333, 0.1667, 0.4243], ["C", 0.5, 0.5, 0.4243], ["C", 0.6667, 0.8333, 0.4243], ["C", 0.5, 1.0, 0.4243], ["C", 0.6667, 0.3333, 0.4243], ["C", 0.8333, 0.6667, 0.4243], ["C", 0.8333, 0.1667, 0.4243], ["Si", 1.0, 0.5, 0.3825], ["Si", 0.1667, 0.8333, 0.3825], ["Si", 0.0, 0.0, 0.3825], ["Si", 0.1667, 0.3333, 0.3825], ["Si", 0.3333, 0.6667, 0.3825], ["Si", 0.3333, 0.1667, 0.3825], ["Si", 0.5, 0.5, 0.3825], ["Si", 0.6667, 0.8333, 0.3825], ["Si", 0.5, 1.0, 0.3825], ["Si", 0.6667, 0.3333, 0.3825], ["Si", 0.8333, 0.6667, 0.3825], ["Si", 0.8333, 0.1667, 0.3825], ["C", 0.1667, 0.6667, 0.3686], ["C", 0.3333, 0.0, 0.3686], ["C", 0.1667, 0.1667, 0.3686], ["C", 0.3333, 0.5, 0.3686], ["C", 0.5, 0.8333, 0.3686], ["C", 0.5, 0.3333, 0.3686], ["C", 0.6667, 0.6667, 0.3686], ["C", 0.8333, 0.0, 0.3686], ["C", 0.6667, 0.1667, 0.3686], ["C", 0.8333, 0.5, 0.3686], ["C", 0.0, 0.8333, 0.3686], ["C", 0.0, 0.3333, 0.3686], ["H", 0.1667, 0.6667, 0.345], ["H", 0.3333, 0.0, 0.345], ["H", 0.1667, 0.1667, 0.345], ["H", 0.3333, 0.5, 0.345], ["H", 0.5, 0.8333, 0.345], ["H", 0.5, 0.3333, 0.345], ["H", 0.6667, 0.6667, 0.345], ["H", 0.8333, 0.0, 0.345], ["H", 0.6667, 0.1667, 0.345], ["H", 0.8333, 0.5, 0.345], ["H", 0.0, 0.8333, 0.345], ["H", 0.0, 0.3333, 0.345], ["Si", 0.0019, 0.4993, 0.0004], ["Si", 0.1706, 0.8312, 0.0003], ["Si", 0.0038, 0.9985, 0.0003], ["Si", 0.1669, 0.3331, 0.0007], ["Si", 0.3392, 0.6646, 0.9991], ["Si", 0.3387, 0.1683, 0.9996], ["Si", 0.5028, 0.5016, 0.0002], ["Si", 0.6696, 0.8371, 0.0014], ["Si", 0.5009, 0.0008, 0.0004], ["Si", 0.6672, 0.3316, 1.0], ["Si", 0.8345, 0.6665, 0.0011], ["Si", 0.8345, 0.1655, 0.9999], ["C", 0.1708, 0.665, 0.0135], ["C", 0.3351, 0.0006, 0.0138], ["C", 0.1704, 0.1673, 0.0136], ["C", 0.3349, 0.4983, 0.0139], ["C", 0.501, 0.8344, 0.0142], ["C", 0.503, 0.3348, 0.0136], ["C", 0.6684, 0.6683, 0.014], ["C", 0.8381, 0.0013, 0.0141], ["C", 0.6679, 0.166, 0.0139], ["C", 0.8339, 0.4985, 0.0134], ["C", 0.0032, 0.8324, 0.0145], ["C", 0.0006, 0.3327, 0.0143], ["Si", 0.1677, 0.6662, 0.0553], ["Si", 0.3335, 0.0001, 0.0555], ["Si", 0.1675, 0.1667, 0.0555], ["Si", 0.3333, 0.4997, 0.0555], ["Si", 0.4997, 0.8335, 0.0556], ["Si", 0.5003, 0.3334, 0.0554], ["Si", 0.6668, 0.667, 0.0556], ["Si", 0.8344, 0.0004, 0.0557], ["Si", 0.6668, 0.1663, 0.0555], ["Si", 0.8331, 0.4993, 0.0554], ["Si", 0.0006, 0.8333, 0.0558], ["Si", 1.0, 0.333, 0.0557], ["C", 0.1667, 0.5, 0.0693], ["C", 0.3333, 0.8333, 0.0693], ["C", 0.1667, 1.0, 0.0693], ["C", 0.3333, 0.3333, 0.0693], ["C", 0.5, 0.6667, 0.0693], ["C", 0.5, 0.1667, 0.0693], ["C", 0.6667, 0.5, 0.0693], ["C", 0.8333, 0.8333, 0.0693], ["C", 0.6667, 1.0, 0.0693], ["C", 0.8333, 0.3333, 0.0693], ["C", 0.0, 0.6667, 0.0693], ["C", 0.0, 0.1667, 0.0693], ["Si", 0.1667, 0.5, 0.1111], ["Si", 0.3333, 0.8333, 0.1111], ["Si", 0.1667, 1.0, 0.1111], ["Si", 0.3333, 0.3333, 0.1111], ["Si", 0.5, 0.6667, 0.1111], ["Si", 0.5, 0.1667, 0.1111], ["Si", 0.6667, 0.5, 0.1111], ["Si", 0.8333, 0.8333, 0.1111], ["Si", 0.6667, 1.0, 0.1111], ["Si", 0.8333, 0.3333, 0.1111], ["Si", 0.0, 0.6667, 0.1111], ["Si", 0.0, 0.1667, 0.1111], ["C", 0.1667, 0.6667, 0.1251], ["C", 0.3333, 0.0, 0.1251], ["C", 0.1667, 0.1667, 0.1251], ["C", 0.3333, 0.5, 0.1251], ["C", 0.5, 0.8333, 0.1251], ["C", 0.5, 0.3333, 0.1251], ["C", 0.6667, 0.6667, 0.1251], ["C", 0.8333, 0.0, 0.1251], ["C", 0.6667, 0.1667, 0.1251], ["C", 0.8333, 0.5, 0.1251], ["C", 0.0, 0.8333, 0.1251], ["C", 0.0, 0.3333, 0.1251], ["Si", 0.1667, 0.6667, 0.1667], ["Si", 0.3333, 0.0, 0.1667], ["Si", 0.1667, 0.1667, 0.1667], ["Si", 0.3333, 0.5, 0.1667], ["Si", 0.5, 0.8333, 0.1667], ["Si", 0.5, 0.3333, 0.1667], ["Si", 0.6667, 0.6667, 0.1667], ["Si", 0.8333, 0.0, 0.1667], ["Si", 0.6667, 0.1667, 0.1667], ["Si", 0.8333, 0.5, 0.1667], ["Si", 0.0, 0.8333, 0.1667], ["Si", 0.0, 0.3333, 0.1667], ["C", 1.0, 0.5, 0.1805], ["C", 0.1667, 0.8333, 0.1805], ["C", 0.0, 0.0, 0.1805], ["C", 0.1667, 0.3333, 0.1805], ["C", 0.3333, 0.6667, 0.1805], ["C", 0.3333, 0.1667, 0.1805], ["C", 0.5, 0.5, 0.1805], ["C", 0.6667, 0.8333, 0.1805], ["C", 0.5, 1.0, 0.1805], ["C", 0.6667, 0.3333, 0.1805], ["C", 0.8333, 0.6667, 0.1805], ["C", 0.8333, 0.1667, 0.1805], ["Si", 1.0, 0.5, 0.2223], ["Si", 0.1667, 0.8333, 0.2223], ["Si", 0.0, 0.0, 0.2223], ["Si", 0.1667, 0.3333, 0.2223], ["Si", 0.3333, 0.6667, 0.2223], ["Si", 0.3333, 0.1667, 0.2223], ["Si", 0.5, 0.5, 0.2223], ["Si", 0.6667, 0.8333, 0.2223], ["Si", 0.5, 1.0, 0.2223], ["Si", 0.6667, 0.3333, 0.2223], ["Si", 0.8333, 0.6667, 0.2223], ["Si", 0.8333, 0.1667, 0.2223], ["C", 0.1667, 0.6667, 0.2362], ["C", 0.3333, 0.0, 0.2362], ["C", 0.1667, 0.1667, 0.2362], ["C", 0.3333, 0.5, 0.2362], ["C", 0.5, 0.8333, 0.2362], ["C", 0.5, 0.3333, 0.2362], ["C", 0.6667, 0.6667, 0.2362], ["C", 0.8333, 0.0, 0.2362], ["C", 0.6667, 0.1667, 0.2362], ["C", 0.8333, 0.5, 0.2362], ["C", 0.0, 0.8333, 0.2362], ["C", 0.0, 0.3333, 0.2362], ["H", 0.1667, 0.6667, 0.2598], ["H", 0.3333, 0.0, 0.2598], ["H", 0.1667, 0.1667, 0.2598], ["H", 0.3333, 0.5, 0.2598], ["H", 0.5, 0.8333, 0.2598], ["H", 0.5, 0.3333, 0.2598], ["H", 0.6667, 0.6667, 0.2598], ["H", 0.8333, 0.0, 0.2598], ["H", 0.6667, 0.1667, 0.2598], ["H", 0.8333, 0.5, 0.2598], ["H", 0.0, 0.8333, 0.2598], ["H", 0.0, 0.3333, 0.2598], ["O", 0.5067, 0.8447, 0.9204], ["Ta", 0.4649, 0.8101, 0.7079], ["O", 0.7432, 0.3181, 0.6968], ["O", 0.4794, 0.1626, 0.6926], ["Ta", 0.9945, 0.0756, 0.8374], ["N", 0.1666, 0.8187, 0.9621], ["O", 0.6491, 0.3136, 0.9635], ["N", 0.4137, 0.2576, 0.7971], ["O", 0.2858, 0.3628, 0.6865], ["O", 0.1831, 0.0359, 0.6899], ["O", 0.2045, 0.2212, 0.8433], ["Ta", 0.965, 0.9885, 0.7702], ["O", 0.1625, 0.4709, 0.7828], ["N", 0.2552, 0.7782, 0.8015], ["O", 0.3095, 0.1477, 0.6412], ["Ta", 0.6928, 0.9939, 0.9346], ["N", 0.8344, 0.6734, 0.6439], ["N", 0.4144, 0.7494, 0.7474], ["O", 0.4986, 0.5224, 0.64], ["Ge", 0.1275, 0.8148, 0.8191], ["O", 0.6761, 0.5524, 0.8011], ["O", 0.8498, 0.2971, 0.7941], ["O", 0.4217, 0.3211, 0.7359], ["Ge", 0.989, 0.3311, 0.9476], ["O", 0.6497, 0.9993, 0.6996], ["O", 0.7701, 0.8231, 0.6967], ["Ge", 0.8221, 0.0081, 0.7061], ["Ge", 0.4985, 0.4465, 0.8118], ["O", 0.6148, 0.5052, 0.6884], ["N", 0.1471, 0.3155, 0.9619], ["Ta", 0.6836, 0.6885, 0.6665], ["O", 0.2102, 0.4626, 0.8652], ["Ge", 0.8595, 0.5483, 0.8495], ["Ta", 0.8033, 0.7916, 0.8915], ["O", 0.8373, 0.008, 0.7451], ["Ge", 0.3237, 0.9478, 0.8736], ["O", 0.8201, 0.9778, 0.9112], ["O", 0.6464, 0.6914, 0.9188], ["O", 0.9687, 0.8092, 0.9124], ["Ta", 0.6681, 0.1681, 0.6634], ["N", 0.3548, 0.6659, 0.961], ["Ta", 0.8313, 0.6097, 0.7729], ["O", 0.9997, 0.4853, 0.9642], ["Ta", 0.3277, 0.6682, 0.7841], ["O", 0.7818, 0.6176, 0.8725], ["O", 0.3507, 0.9887, 0.9121], ["Ta", 0.5584, 0.8651, 0.8399], ["N", 0.4025, 0.116, 0.8526], ["O", 0.9993, 0.3547, 0.9093], ["O", 0.1535, 0.8374, 0.8585], ["Ge", 0.7917, 0.2363, 0.8301], ["O", 0.1851, 0.3384, 0.6387], ["O", 0.0135, 0.03, 0.64], ["O", 0.0032, 0.5205, 0.8576], ["Ta", 0.3113, 0.3759, 0.8785], ["Ge", 0.3388, 0.5019, 0.6605], ["Ge", 0.9885, 0.6556, 0.66], ["O", 0.3949, 0.4796, 0.7843], ["N", 0.4827, 0.4248, 0.8524], ["Ge", 0.891, 0.474, 0.7151], ["N", 0.487, 0.016, 0.6438], ["N", 0.0239, 0.9929, 0.9618], ["O", 0.4966, 0.0083, 0.9635], ["Ta", 0.522, 0.1825, 0.935], ["N", 0.9975, 0.6419, 0.6982], ["O", 0.959, 0.3735, 0.7342], ["Ge", 0.2905, 0.1299, 0.8235], ["N", 0.7231, 0.3524, 0.8456], ["Ta", 0.3232, 0.9953, 0.6719], ["O", 0.1391, 0.1789, 0.7633], ["Ge", 0.9902, 0.4188, 0.7712], ["O", 0.6593, 0.8112, 0.8633], ["N", 0.835, 0.1663, 0.9618], ["N", 0.9159, 0.7997, 0.7601], ["O", 0.4691, 0.6555, 0.6854], ["Ge", 0.3222, 0.2994, 0.7675], ["O", 0.4878, 0.7191, 0.8116], ["O", 0.5279, 0.2993, 0.9023], ["O", 0.6517, 0.1379, 0.916], ["Ge", 0.4844, 0.6264, 0.9397], ["O", 0.1535, 0.8243, 0.643], ["Ge", 0.0036, 0.8172, 0.9494], ["O", 0.6698, 0.8539, 0.9657], ["O", 0.378, 0.4947, 0.9114], ["O", 0.663, 0.3206, 0.6406], ["N", 0.807, 0.1599, 0.6422], ["O", 0.3083, 0.6298, 0.6408], ["Ta", 0.1797, 0.1705, 0.9437], ["O", 0.937, 0.6701, 0.8189], ["O", 0.9181, 0.2026, 0.8476], ["N", 0.9434, 0.941, 0.8647], ["Ta", 0.3093, 0.7953, 0.9355], ["O", 0.6677, 0.8175, 0.6401], ["N", 0.7414, 0.4701, 0.7401], ["Ta", 0.136, 0.1676, 0.6706], ["O", 0.6451, 0.058, 0.8267], ["O", 0.4169, 0.8549, 0.8647], ["Ge", 0.101, 0.5119, 0.8873], ["O", 0.9931, 0.5845, 0.7711], ["O", 0.8455, 0.6755, 0.9652], ["Ge", 0.5491, 0.2974, 0.8631], ["O", 0.2039, 0.202, 0.9026], ["N", 0.346, 0.1752, 0.9605], ["O", 0.5053, 0.5081, 0.9644], ["N", 0.1926, 0.6721, 0.9076], ["O", 0.8634, 0.9835, 0.8045], ["N", 0.1206, 0.983, 0.8095], ["Ta", 0.5784, 0.3535, 0.712], ["N", 0.9833, 0.1473, 0.6929], ["O", 0.9947, 0.515, 0.6404], ["N", 0.3241, 0.8481, 0.6953]]}, "definitions": "The barrier for holes is the channel's valence edge less the insulator's, and that for electrons is the insulator's conduction edge less the channel's. By our own rule, the glass's valence edge passes over one filled level for every 20 anions, which in oxides usually puts it 0.2 to 0.7 eV under the highest, and with nitrogen can put it further. Its conduction edge passes over up to as many empty levels that are spread over fewer than ten atoms.", "run_times": ["r²SCAN and HSE06 on the channel's crystal (8 atoms): 8 s on 16 vCPUs (Intel Xeon).", "melt, quench and vibrations of the glass with PET-MAD, 6 runs (107 atoms): 2,219 to 2,381 s each on 4 vCPUs (AMD EPYC).", "r²SCAN relaxation of the glass in the DFT code, 6 runs (107 atoms): 186 to 744 s each on 16 vCPUs (AMD EPYC, Intel Xeon).", "levels of the glass in the DFT code, once with HSE06 and twice with dielectric-dependent PBE0, 6 runs (107 atoms): 331 to 685 s each on 16 vCPUs (AMD EPYC, Intel Xeon).", "melt and quench of the insulator on the channel with PET-MAD, 10 runs (279 atoms): 1,032 to 4,275 s each on 16 vCPUs (AMD EPYC, Intel Xeon).", "r²SCAN relaxation of the stack in the DFT code, 10 runs (375 atoms): 176 to 463 s each on 16 vCPUs (AMD EPYC, Intel Xeon)."]}